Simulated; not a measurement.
{"material": "amorphous SiO₂/largely crystalline HfO₂ with an oxide layer of 75% P and 25% Ge", "family": "dipole layers between amorphous silica and largely crystalline hafnia", "design": {"dopant": "P", "codopant": "Ge", "share": 25}, "added_cations_1e14_per_cm2": {"Ge": 1.81, "P": 5.44}, "method": "Learned potentials made this structure. NEP89 quenched the two films, and PET-MAD relaxed them, and then, with every mass set to 25 u, melted the middle of the stack at 5000 K, held it at 3200 K for 4.5 ps, cooled it to 1400 K in 9 ps and then to 100 K, and relaxed it. r²SCAN at 500 eV (PAW, Γ point, dipole correction) then relaxed it for up to 12 steps, towards 0.12 eV/Å. Atoms tagged 0 stayed where the potentials put them, and those tagged 2 moved as one body. The undoped stacks' and crystalline oxides' values were calculated beforehand in the DFT code, with the same PAW files. A threshold shift is the vacuum step of a blank, which is the same stack with a layer of HfO₂, less this stack's. In trials with P alone, no chain of bonds joined the silica to the hafnia in 3 of 16 cells. The shift of such a cell is that of two separate faces with the oxide between them, and not of a bonded gate stack.", "check_against_measurements": "This method missed its check: for six elements, differences between mean shifts were 0.32 V off, where 0.25 was allowed and predicting no change gives 0.44. That supports a large change's direction, and not its size. The other quantities are unchecked. No measured shift was compared for Ge. No measured shift was compared for P.", "limits": "There is no silicon channel, gate metal or fixed charge, and the layer was put at the interface by hand. The potentials have no explicit long-range electrostatics. PET-MAD's energies favour large dipoles more than r²SCAN's do, so it probably exaggerates differences between layers. The slab's free faces can set its gap. The melt's height is fixed by an assumed volume for each oxide, which the added thickness mostly repeats.", "note": "This is one small glass. Its step scatters from glass to glass by 0.6 to 1.2 V, depending on the layer, so only the mean of many is a prediction. A state's shares are as the DFT code divides it among the atoms, and another division would give other shares.", "zero_of_the_shifts": "The blank only adds HfO₂ to HfO₂, which should shift nothing, yet its vacuum step lies 0.26 ± 0.05 V from that of the stack with no layer, for an unknown cause. So the zero of these shifts is unsure by about that much, and those from the blank were mostly more negative than the measured ones. This layer's mean shift is negative from the blank and positive from the stack with no layer, so the calculation doesn't show which way it moves a threshold.", "threshold_shift_of_all_cells_V": {"mean": -0.185, "standard_error": 0.107, "cells": 119, "mean_from_the_stack_with_no_layer": 0.08}, "r2SCAN": {"vacuum_step_hafnia_less_silica_eV": -1.509, "slab_gap_eV": 3.57, "highest_filled_state_shares": {"O": 0.95, "Si": 0.05, "Hf": 0.0, "P": 0.0, "Ge": 0.0}, "lowest_empty_state_shares": {"O": 0.43, "Si": 0.0, "Hf": 0.55, "P": 0.02, "Ge": 0.01}, "threshold_shift_V": 0.143, "largest_force_left_eV_per_angstrom": 0.093, "dopants": {"Ge": {"effective_coordination_number": 4.17, "oxygen_bond_angstrom": 1.772, "share_of_its_oxygens_on_Si": 0.25, "share_of_its_oxygens_on_Hf": 0.38}, "P": {"effective_coordination_number": 3.96, "oxygen_bond_angstrom": 1.543, "share_of_its_oxygens_on_Si": 0.13, "share_of_its_oxygens_on_Hf": 0.74}}, "Si_O_Si_bridges": 45, "oxygens_on_one_Si": 7, "O_O_bonds": 0}, "structure_from_the_learned_potentials": {"cell_angstrom": [10.5, 10.5, 30.0], "elements": "O O O O O Si Si O Si Si Si Si O O O O O O Si O O O Si O Si Si O Si Si O O O O O O Si O O O O Si O O O O Si Si Si O O O Si Si Si O O O O O O O Si O O O Si O O Si Si O O Hf O O O Hf Hf O O O O Hf O O Hf O O Hf O Hf O O O Hf O O O O O Hf Hf O O O O O O O Hf O O O O O O O Hf Hf Hf Hf O O O O O Hf O O Hf Hf O O Hf Hf O O Hf Hf O Hf Hf O O O P P O O O O O O O P O O Ge O P O Ge O O O P O O O P O", "tags": "000111011101001011000011101100111010001100010100101011000010011110001111122112112121112111222211122221122222211211121122211122222212112112111221111111111111111111111111111", "positions_angstrom": [[0.65, 7.372, 8.581], [7.923, 1.244, 8.81], [8.606, 9.774, 5.797], [0.891, 3.104, 12.894], [2.67, 10.476, 11.249], [7.657, 6.809, 9.98], [7.054, 9.508, 6.239], [6.279, 7.551, 10.46], [7.927, 2.87, 9.146], [4.966, 7.033, 11.196], [3.577, 5.791, 7.172], [3.375, 9.233, 12.002], [9.646, 9.429, 8.104], [1.666, 3.479, 5.245], [8.933, 7.81, 10.116], [0.365, 2.667, 7.343], [8.968, 3.439, 10.181], [1.507, 5.894, 12.975], [6.63, 6.561, 6.975], [2.725, 1.775, 6.866], [2.504, 6.864, 6.572], [7.392, 6.573, 8.419], [10.304, 1.942, 12.369], [0.388, 1.32, 11.003], [5.77, 3.467, 13.206], [6.426, 0.661, 8.547], [5.459, 0.862, 9.879], [8.449, 4.152, 11.633], [10.016, 9.482, 6.536], [9.395, 3.806, 5.472], [6.448, 3.227, 9.765], [7.789, 5.499, 10.817], [4.818, 9.635, 12.842], [0.58, 0.2, 6.353], [5.206, 2.472, 12.036], [1.262, 1.297, 7.356], [8.175, 3.65, 7.785], [7.003, 2.709, 5.546], [3.85, 3.204, 9.893], [4.334, 5.595, 10.865], [0.353, 3.848, 6.196], [1.536, 0.612, 8.785], [5.041, 6.431, 7.263], [10.35, 0.76, 13.546], [3.737, 4.37, 6.426], [1.638, 7.276, 13.807], [5.783, 1.675, 5.855], [3.136, 2.977, 5.861], [7.066, 4.222, 12.668], [4.432, 2.27, 5.128], [8.846, 2.569, 12.345], [7.929, 3.869, 6.198], [3.198, 4.703, 10.037], [1.309, 0.194, 10.332], [6.676, 9.743, 7.812], [6.801, 7.912, 6.07], [5.627, 1.62, 7.489], [6.175, 0.134, 5.413], [3.825, 8.145, 10.905], [0.434, 5.36, 6.813], [0.163, 8.031, 6.12], [10.16, 8.445, 9.292], [0.529, 9.275, 10.381], [4.452, 4.355, 13.713], [2.432, 8.502, 13.064], [0.928, 6.899, 7.026], [2.892, 5.455, 8.603], [7.207, 5.324, 6.088], [5.201, 2.422, 10.404], [0.869, 4.63, 12.192], [1.798, 4.564, 10.844], [2.734, 6.717, 14.932], [9.294, 9.446, 14.252], [1.502, 0.174, 22.859], [10.246, 8.279, 24.869], [6.366, 6.714, 21.168], [0.095, 1.935, 15.379], [3.249, 1.591, 23.343], [3.276, 1.256, 21.231], [1.182, 1.006, 19.045], [6.75, 0.221, 24.814], [5.272, 5.901, 15.791], [10.247, 6.839, 23.346], [6.343, 7.602, 17.266], [5.259, 1.129, 19.02], [6.539, 7.68, 19.466], [4.997, 7.954, 23.056], [3.249, 6.818, 20.981], [1.461, 0.257, 20.787], [1.921, 7.89, 19.138], [4.998, 9.427, 24.444], [8.509, 5.426, 22.86], [3.248, 0.222, 24.816], [8.495, 7.952, 23.058], [10.386, 2.493, 19.148], [2.995, 9.308, 20.924], [0.208, 8.01, 14.137], [6.744, 8.28, 24.872], [4.998, 2.705, 23.052], [6.75, 5.47, 24.815], [4.998, 4.177, 24.443], [6.61, 2.486, 18.768], [10.369, 9.335, 20.744], [10.251, 5.47, 24.82], [3.248, 5.472, 24.817], [3.249, 8.282, 24.87], [8.509, 0.174, 22.86], [1.5, 5.424, 22.86], [10.25, 0.22, 24.817], [10.295, 7.765, 19.448], [6.764, 1.211, 21.261], [8.498, 2.703, 23.057], [5.439, 5.95, 18.874], [8.835, 9.193, 18.75], [0.147, 6.632, 20.985], [1.498, 7.952, 23.059], [3.344, 4.266, 20.661], [1.582, 5.088, 20.844], [3.247, 6.842, 23.345], [6.746, 6.841, 23.346], [1.498, 9.427, 24.445], [4.488, 8.375, 19.349], [6.386, 3.678, 20.299], [1.446, 3.667, 18.138], [5.003, 0.178, 22.859], [10.25, 3.03, 24.867], [8.499, 9.426, 24.445], [6.746, 3.031, 24.869], [1.501, 2.702, 23.056], [1.501, 4.176, 24.444], [8.507, 10.495, 20.748], [3.25, 3.03, 24.869], [5.735, 3.7, 17.495], [5.146, 5.041, 20.752], [6.747, 1.593, 23.344], [8.865, 4.072, 18.707], [10.162, 1.342, 21.166], [8.502, 4.176, 24.444], [5.028, 0.228, 20.727], [6.743, 9.362, 20.504], [8.658, 0.175, 17.354], [10.25, 1.589, 23.343], [4.999, 5.427, 22.858], [0.319, 3.752, 20.597], [6.748, 9.927, 16.902], [7.512, 1.954, 15.181], [3.158, 8.061, 20.046], [7.777, 0.534, 14.658], [8.748, 2.82, 14.98], [10.027, 10.255, 15.899], [1.997, 2.057, 16.196], [8.319, 6.571, 19.292], [8.426, 1.31, 19.147], [3.082, 4.357, 16.349], [5.896, 8.627, 13.383], [0.619, 3.944, 15.75], [8.13, 8.324, 15.585], [3.816, 5.324, 15.047], [5.377, 7.241, 12.849], [8.839, 5.512, 18.219], [10.2, 6.166, 17.944], [5.998, 5.381, 17.276], [9.816, 4.974, 12.088], [7.332, 8.917, 13.073], [6.231, 2.556, 14.54], [1.799, 3.535, 16.656], [7.814, 5.544, 17.052], [5.696, 8.586, 14.971], [7.312, 1.805, 16.722], [6.756, 8.594, 16.195], [9.896, 1.834, 17.215]]}, "structure_after_r2SCAN": {"cell_angstrom": [10.5, 10.5, 30.0], "elements": "O O O O O Si Si O Si Si Si Si O O O O O O Si O O O Si O Si Si O Si Si O O O O O O Si O O O O Si O O O O Si Si Si O O O Si Si Si O O O O O O O Si O O O Si O O Si Si O O Hf O O O Hf Hf O O O O Hf O O Hf O O Hf O Hf O O O Hf O O O O O Hf Hf O O O O O O O Hf O O O O O O O Hf Hf Hf Hf O O O O O Hf O O Hf Hf O O Hf Hf O O Hf Hf O Hf Hf O O O P P O O O O O O O P O O Ge O P O Ge O O O P O O O P O", "tags": "000111011101001011000011101100111010001100010100101011000010011110001111122112112121112111222211122221122222211211121122211122222212112112111221111111111111111111111111111", "positions_angstrom": [[0.65, 7.372, 8.581], [7.923, 1.244, 8.81], [8.606, 9.774, 5.797], [0.926, 3.158, 12.906], [2.718, 10.546, 11.211], [7.692, 6.829, 9.968], [7.054, 9.508, 6.239], [6.333, 7.592, 10.452], [7.947, 2.869, 9.146], [5.007, 7.098, 11.172], [3.577, 5.791, 7.172], [3.438, 9.306, 11.95], [9.646, 9.429, 8.104], [1.666, 3.479, 5.245], [8.961, 7.828, 10.112], [0.365, 2.667, 7.343], [9.001, 3.449, 10.165], [1.515, 5.964, 13.002], [6.63, 6.561, 6.975], [2.725, 1.775, 6.866], [2.504, 6.864, 6.572], [7.392, 6.573, 8.419], [10.351, 1.995, 12.356], [0.431, 1.351, 11.007], [5.819, 3.519, 13.181], [6.426, 0.661, 8.547], [5.465, 0.88, 9.882], [8.492, 4.184, 11.612], [10.016, 9.482, 6.536], [9.395, 3.806, 5.472], [6.478, 3.237, 9.774], [7.833, 5.515, 10.791], [4.868, 9.727, 12.788], [0.58, 0.2, 6.353], [5.25, 2.502, 12.038], [1.262, 1.297, 7.356], [8.175, 3.65, 7.785], [7.003, 2.709, 5.546], [3.885, 3.245, 9.907], [4.365, 5.66, 10.854], [0.353, 3.848, 6.196], [1.536, 0.612, 8.785], [5.041, 6.431, 7.263], [10.409, 0.829, 13.547], [3.737, 4.37, 6.426], [1.719, 7.361, 13.793], [5.783, 1.675, 5.855], [3.136, 2.977, 5.861], [7.119, 4.262, 12.648], [4.432, 2.27, 5.128], [8.892, 2.609, 12.335], [7.929, 3.869, 6.198], [3.235, 4.742, 10.047], [1.334, 0.214, 10.331], [6.676, 9.743, 7.812], [6.801, 7.912, 6.07], [5.627, 1.62, 7.489], [6.175, 0.134, 5.413], [3.892, 8.224, 10.85], [0.434, 5.36, 6.813], [0.163, 8.031, 6.12], [10.186, 8.463, 9.294], [0.562, 9.291, 10.384], [4.517, 4.427, 13.668], [2.484, 8.561, 12.99], [0.928, 6.899, 7.026], [2.892, 5.455, 8.603], [7.207, 5.324, 6.088], [5.225, 2.44, 10.407], [0.906, 4.695, 12.21], [1.851, 4.613, 10.878], [2.86, 6.832, 14.876], [9.381, 9.542, 14.266], [1.592, 0.466, 22.847], [10.336, 8.571, 24.857], [6.461, 7.024, 21.136], [0.16, 2.072, 15.333], [3.339, 1.883, 23.331], [3.347, 1.552, 21.224], [1.282, 1.237, 19.018], [6.841, 0.513, 24.802], [5.414, 6.012, 15.68], [10.337, 7.131, 23.334], [6.383, 7.718, 17.199], [5.385, 1.437, 18.991], [6.624, 7.955, 19.423], [5.088, 8.246, 23.044], [3.346, 7.148, 21.033], [1.556, 0.526, 20.769], [1.957, 8.002, 19.16], [5.089, 9.719, 24.432], [8.6, 5.717, 22.848], [3.338, 0.514, 24.804], [8.585, 8.243, 23.046], [10.492, 2.718, 19.096], [3.137, 9.626, 20.706], [0.314, 8.122, 14.166], [6.835, 8.572, 24.86], [5.088, 2.997, 23.04], [6.84, 5.762, 24.803], [5.089, 4.469, 24.431], [6.762, 2.785, 18.761], [10.461, 9.606, 20.684], [10.341, 5.762, 24.807], [3.339, 5.764, 24.805], [3.339, 8.573, 24.858], [8.6, 0.466, 22.848], [1.591, 5.716, 22.848], [10.341, 0.511, 24.805], [10.33, 7.984, 19.474], [6.888, 1.503, 21.248], [8.589, 2.994, 23.045], [5.616, 6.143, 18.854], [8.793, 9.358, 18.788], [0.16, 6.919, 21.046], [1.588, 8.244, 23.047], [3.419, 4.608, 20.589], [1.663, 5.413, 20.821], [3.337, 7.134, 23.333], [6.836, 7.133, 23.334], [1.589, 9.719, 24.433], [4.531, 8.436, 19.177], [6.434, 3.922, 20.316], [1.512, 3.818, 18.026], [5.093, 0.47, 22.847], [10.341, 3.322, 24.855], [8.589, 9.718, 24.433], [6.837, 3.323, 24.856], [1.592, 2.994, 23.043], [1.591, 4.468, 24.432], [8.564, 10.757, 20.746], [3.341, 3.322, 24.857], [5.956, 3.961, 17.439], [5.244, 5.329, 20.732], [6.838, 1.884, 23.332], [8.888, 4.256, 18.686], [10.243, 1.616, 21.135], [8.592, 4.468, 24.432], [5.124, 0.584, 20.705], [6.728, 9.662, 20.463], [8.691, 0.348, 17.341], [10.34, 1.881, 23.331], [5.09, 5.719, 22.846], [0.468, 4.037, 20.49], [6.787, 10.035, 16.884], [7.577, 2.069, 15.167], [3.248, 8.279, 19.967], [7.861, 0.643, 14.677], [8.799, 2.949, 14.953], [10.071, 10.353, 15.921], [2.074, 2.204, 16.101], [8.398, 6.771, 19.272], [8.525, 1.512, 19.114], [3.181, 4.492, 16.293], [5.948, 8.727, 13.335], [0.713, 4.096, 15.646], [8.171, 8.433, 15.545], [3.938, 5.438, 14.994], [5.421, 7.333, 12.824], [8.941, 5.713, 18.218], [10.342, 6.303, 18.024], [6.161, 5.657, 17.213], [9.852, 5.01, 12.077], [7.38, 9.027, 13.036], [6.283, 2.633, 14.529], [1.885, 3.68, 16.556], [7.994, 5.791, 16.999], [5.74, 8.721, 14.927], [7.376, 1.937, 16.71], [6.8, 8.728, 16.136], [9.978, 1.979, 17.17]]}, "run_times": ["melt and quench of 2 cells with the learned potential PET-MAD, 64 runs (171 atoms): 2,592 to 8,457 s each on 4 vCPUs (AMD EPYC, Intel Xeon).", "r²SCAN relaxation, 127 runs (171 atoms): 116 to 1,870 s each on 16 vCPUs (AMD EPYC, Intel Xeon).", "HSE06 single point, 4 runs (171 atoms): 499 to 594 s each on 16 vCPUs (AMD EPYC)."]}